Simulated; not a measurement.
{"property": "migration barrier, by several methods", "host": "Si2N2O", "host_structure": "orthorhombic", "defect": "interstitial Al", "charge": 3, "unpaired_electrons": 0, "definition": "The highest point of the lowest path that was found on which the guest can travel without end in at least one direction, counted from the defect's lowest form (a form is a relaxed local minimum), at a fixed charge and spin. As for diffusion in equilibrium, the path needn't pass through that form, though a guest that starts there has to get out of it first. The guest may take a host atom's site while that atom stays beside it (within 3.3 Å for the lowest form, unless the path has a lower one, and about 4.7 Å on the way, or 0.3 Å more in the larger cell). It leaves out the energy to form the defect, and any trapping at others. That path is r²SCAN's, for travel along [0 0 1]. A rough first look in r²SCAN tried the charges +3 and +1. This one was taken as the lowest of those over part of the gap. It needn't be the stable one at a given Fermi level.", "in_every_method": "The structures are r²SCAN's, in fixed supercells on the host's r²SCAN lattice, and the other methods' values are at those. A method shares the doubts of those that it builds on. There is no zero-point, thermal or spin–orbit term, and the two functionals have no added dispersion term. The values are for supercells with no spin polarisation, and a state with opposite moments on two parts of the defect can be lower. A charged cell has a uniform background, and no correction, which would nearly cancel in a barrier.", "check_against_measurements": "The only measured barriers of interstitials in oxides were of H, Li and He in TiO₂, SnO₂ and In₂O₃. The methods agreed far better with each other than with those. The search can miss a lower form or path, which no later method would mend, and a measured barrier can include trapping or be along a harder direction.", "methods": [{"method": "r²SCAN", "program": "dft", "how": "Plane-wave PAW DFT, on the host's r²SCAN lattice, with the supercell fixed and all atoms free. Forms were relaxed from many starts and joined by climbing-image elastic bands, in r²SCAN at 420 eV, in 80 sites with one mean-value k-point. The search then went on from its low forms and hops in 240 sites with the Γ point. In all it took 97 relaxations and 58 bands in r²SCAN. r²SCAN's barrier is from single points on the deciding structures, at 520 eV with one mean-value k-point. Those runs were made earlier, and aren't among the times below.", "known_error": "It missed 5 measured barriers in oxides by 0.42 eV on average (at worst 1.16 too low).", "barrier_eV": 0.82}, {"method": "HSE06", "program": "dft", "how": "r²SCAN's value, plus the change from r²SCAN to HSE06 in self-consistent single points, in 80 sites at 520 eV with one mean-value k-point.", "known_error": "It missed 5 measured barriers in oxides by 0.44 eV on average (at worst 1.17 too low).", "barrier_eV": 0.83}, {"method": "RPA+ on r²SCAN's orbitals", "program": "dft", "how": "r²SCAN's value, plus the change from r²SCAN to exact exchange with random-phase correlation and a local short-range correction, evaluated once on r²SCAN's orbitals. That is for the whole cell of 80 sites at 500 eV, without the cores' correlation, at the one k-point (½, ½, 0).", "known_error": "It missed 5 measured barriers in oxides by 0.47 eV on average (at worst 1.16 too low). Another k-point moved its change by up to 0.24 eV in a test with a small gap, and by 0.03 or less in four others.", "barrier_eV": 0.8, "each_run_with_its_scf": ["8.5 minutes on 32 vCPUs, with 16 GiB", "9.0 minutes on 32 vCPUs, with 16 GiB"]}, {"method": "RPA+ on HSE06's orbitals", "program": "dft", "how": "HSE06's value, plus the change from HSE06 to exact exchange with random-phase correlation and a local short-range correction, evaluated once on HSE06's orbitals. That is for the whole cell of 80 sites at 500 eV, without the cores' correlation, at the one k-point (½, ½, 0).", "known_error": "It missed 5 measured barriers in oxides by 0.47 eV on average (at worst 1.16 too low). Other k-points moved its change by up to 0.05 eV in five hops in Si and Ge.", "barrier_eV": 0.8, "each_run_with_its_scf": ["11.4 minutes on 32 vCPUs, with 24 GiB", "12.0 minutes on 32 vCPUs, with 24 GiB"]}, {"method": "CCSD(T) embedded in RPA+", "program": "dft", "how": "The value in RPA+ on HSE06's orbitals, plus the change when coupled cluster with singles, doubles and perturbative triples replaces it for 48 electrons on and around 1 Al, 4 O and 2 N, in the same cell and at the same k-point. It keeps about 8 to 11 virtual natural orbitals for each occupied one, with an MP2 correction for more. The rest of the crystal stays in RPA+.", "known_error": "It missed 5 measured barriers in oxides by 0.46 eV on average (at worst 1.13 too low). A larger region or more virtual orbitals moved it by up to 0.03 eV in five simple closed-shell hops.", "barrier_eV": 0.81, "each_run_with_its_scf_and_rpa": ["25.6 minutes on 32 vCPUs, with 28 GiB", "25.4 minutes on 32 vCPUs, with 28 GiB"]}], "warnings_in_those_runs": {"correlation_precision": "With these settings, the correlated method runs partly below double precision."}, "structures": {"about": "r²SCAN's places in the smaller cell, in Å, of the atoms near the change, at the minimum and then at the saddle, where like atoms are paired by nearness. The saddle needn't lie beside the minimum, so the arrows needn't show a single hop, and an atom's periodic image may be nearer to the guest than the place that is shown. A star marks CCSD(T)'s region.", "unit_cell_ang": [[8.884, 0.0, 0.0], [0.0, 5.501, 0.0], [0.0, 0.0, 4.856]], "supercell_ang": [[8.884, -5.501, 0.0], [8.884, 5.501, 0.0], [0.0, -5.501, 9.712]], "atoms": ["Al* 0.00 0.00 0.00 → 0.00 1.18 1.12", "O* 0.00 -0.01 1.99 → 0.00 -0.14 2.34", "O* 0.00 2.93 0.04 → 0.00 2.82 0.27", "O* 0.00 0.08 -1.95 → 0.00 0.06 -2.47", "O* 0.00 -1.96 0.04 → 0.00 -2.37 0.15", "N* 1.89 -0.40 -0.40 → 1.80 -0.43 -0.46", "N* -1.89 -0.40 -0.40 → -1.80 -0.43 -0.46", "N 2.53 0.92 1.94 → 2.12 1.02 1.82", "N -2.53 0.92 1.94 → -2.12 1.02 1.82", "Si 1.66 -2.05 0.31 → 1.58 -2.03 0.27", "Si -1.66 -2.05 0.31 → -1.58 -2.03 0.27", "Si 1.65 -0.32 -2.17 → 1.55 -0.32 -2.20", "Si -1.65 -0.32 -2.17 → -1.55 -0.32 -2.20", "Si 1.61 -0.34 2.66 → 1.65 -0.43 2.72", "Si -1.61 -0.34 2.66 → -1.65 -0.43 2.72", "Si 1.56 3.48 0.28 → 1.66 3.52 0.27", "Si -1.56 3.48 0.28 → -1.66 3.52 0.27", "Si 2.98 0.82 0.30 → 2.86 0.76 0.22", "Si -2.99 0.82 0.30 → -2.86 0.76 0.22", "N 2.54 2.28 -0.49 → 2.53 2.28 -0.51", "N -2.54 2.28 -0.49 → -2.53 2.28 -0.51", "N 1.91 3.65 1.95 → 1.94 3.69 1.94", "N -1.92 3.65 1.95 → -1.94 3.69 1.94"]}, "run_times": ["r²SCAN single point, in the DFT code, 2 runs (81 atoms): 10 s each on 16 vCPUs (AMD EPYC).", "HSE06 single point, in the DFT code, 2 runs (81 atoms): 30 to 31 s each on 16 vCPUs (AMD EPYC).", "RPA+ single point on r²SCAN's orbitals, in the DFT code, 2 runs (81 atoms): 510 to 541 s each on 32 vCPUs (AMD EPYC).", "RPA+ single point on HSE06's orbitals, in the DFT code, 2 runs (81 atoms): 684 to 721 s each on 32 vCPUs (AMD EPYC).", "CCSD(T) within RPA+ single point on HSE06's orbitals, in the DFT code, 2 runs (81 atoms): 1,526 to 1,537 s each on 32 vCPUs (AMD EPYC)."]}